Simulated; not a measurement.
{"formula": "ZnGeN2", "space_group": "Pna2_1", "property": "point defect", "of": {"defect": "N vacancy", "site": ["N", "4a", 0.0979, 0.1403, 0.393]}, "method": {"name": "DD-RSH-CAM supercell at one k-point, with the atoms held where r²SCAN left them after a search in PBEsol, and corrected for its size", "program": "VASP 6.6.1, with our DFT code for the band gap and the permittivities, and pydefect 0.10.1 for the correction", "known_error": "Seven anion vacancies' levels were 0.2 eV from measured ones on average."}, "notes": ["The remaining notes are on the crystal's structure and ground state.", "The gap in r²SCAN is typically 20 to 30% too narrow, by our tests."], "caution": "Some of these results are doubtful; see the notes after them.", "values": {"host_band_gap_eV": 3.76, "stable_charges": [3, 1, 0, -1], "further_charges_may_be_stable": true, "transition_levels": [{"charges": "+3/+1", "above_valence_band_eV": 0.7, "below_conduction_band_eV": 3.05}, {"charges": "+1/0", "above_valence_band_eV": 3.15, "below_conduction_band_eV": 0.61}, {"charges": "0/-1", "above_valence_band_eV": 3.57, "below_conduction_band_eV": 0.19}]}, "structure": {"cell": {"a": 5.447, "b": 6.425, "c": 5.187}, "sites": [["Zn", "4a", 0.0837, 0.1245, 0], ["Ge", "4a", 0.0766, 0.6254, 0.0009], ["N", "4a", 0.0661, 0.61, 0.3596], ["N", "4a", 0.0979, 0.1403, 0.393]], "relaxed_in": "r²SCAN", "starting_structure": "a measured one from the Crystallography Open Database"}, "ground_state": {"method": "r²SCAN", "program": "our DFT code", "energy_above_hull_meV_per_atom": 0, "magnetic_order": "none"}, "notes_on_the_results": {"notes": ["Charges from +3 to −3 were calculated, in a supercell of 64 atoms whose images lie 9.9 Å apart. There, at one k-point, VASP relaxed 20 defect structures with PBEsol, and then, with r²SCAN, the best at each charge that the defect held. A relaxation stops, often at its first step in the second functional, once it is predicted to gain under 4 meV more in the first or 8 meV in the second, and that gain is counted. One that runs out of steps may have up to 50 meV left. The size correction (after Kumagai and Oba) uses a static permittivity of 9.6 to 10.5 by axis. Of two sites it is on the one that is lowest at a charge of +3, by 0.25 eV in PBEsol. Its other charges were started only there, and on another site its levels may differ.", "VASP then ran DD-RSH-CAM on five of the defect's structures and on the perfect cell, with the atoms held. Those are the states that were stable in r²SCAN or might become so, and the hybrid hasn't tested any other charge. The valence-band top is the perfect cell's highest level, moved by r²SCAN's step from its k-point to the true top, and the gap of 3.8 eV is DD-RSH-CAM's by our DFT code. DD-RSH-CAM's share of exact exchange falls from 100% at short range to 18% at long range, which is the inverse of the crystal's electronic permittivity, and is half way between at 0.3 Å.", "As the Fermi level rises through the gap, the defect's charge seems to go from +3 to +1, then 0, then −1. (+3/+1) lies 0.70 eV above the valence-band top and 3.05 eV below the conduction-band bottom. It takes more than one electron at once, but there the charge +2 lies 0.10 eV higher, so near that a negative U isn't shown. (+1/0) lies 3.15 eV above the valence-band top and 0.61 eV below the conduction-band bottom. (0/−1) lies 3.57 eV above the valence-band top and 0.19 eV below the conduction-band bottom.", "Counting from the valence-band top, the study from r²SCAN's energies, in HSE06's gap of 3.3 eV, has (+3/+1) at 0.20 eV; (+1/0) at 2.63 eV; (0/−1) at 3.07 eV. That puts (+3/+1) 3.05 eV, (+1/0) 0.62 eV and (0/−1) 0.18 eV below HSE06's conduction-band bottom.", "At a charge of +3, its 2 nearest Ge (at first 1.86 Å away) move about 0.4 Å outwards, and its 2 nearest Zn (at first 2.04 Å away) move about 0.35 Å outwards. At a charge of +1, its 2 nearest Ge (at first 1.86 Å away) move about 0.1 Å inwards, and its 2 nearest Zn (at first 2.04 Å away) move about 0.25 Å outwards. At a charge of 0, with one unpaired electron and 70% of the atoms' spin on two Ge and two N, its 2 nearest Ge (at first 1.86 Å away) move about 0.1 Å inwards, and its 2 nearest Zn (at first 2.04 Å away) move about 0.05 Å outwards. At a charge of −1, its 2 nearest Ge (at first 1.86 Å away) move about 0.1 Å inwards, and its 2 nearest Zn (at first 2.04 Å away) move about 0.15 Å inwards.", "At a charge of +2, DD-RSH-CAM leaves a force of 0.9 eV/Å, net of any in the perfect cell, on an atom of a localised state that misses being stable by 0.10 eV, so that state might gain up to some tenths of an eV by relaxing.", "The study in r²SCAN has these doubts, which the hybrid hasn't tested. A separate search, for the crystal's doping limits, found this defect lower, with a formation energy at the valence-band top of 5.30 eV at a charge of −1, though perhaps on another site. So a stable charge or a level may be missing or wrong here."]}, "run_times": {"this_property": ["Our DFT code, r²SCAN DFPT permittivity and Born charges with their ground state (16 atoms, 96 k-points, 800-point k-mesh for the field's response in a reduced basis): 3.5 min on 16 vCPUs (Intel Xeon).", "Our DFT code, RPA@r²SCAN dielectric matrix at one q-point with its ground state (16 atoms, 2 k-points, 757 empty bands, 150 eV screening cutoff): 14 s on 16 vCPUs (AMD EPYC).", "Our DFT code, DD-RSH-CAM single point (16 atoms, 54 k-points): 27 s on 16 vCPUs (AMD EPYC).", "Our DFT code, r²SCAN single point (16 atoms, 54 k-points): 8 s on 4 vCPUs (AMD EPYC).", "Our DFT code, HSE06 single point (16 atoms, 54 k-points): 57 s on 16 vCPUs (Intel Xeon).", "Our DFT code, r²SCAN single point with band energies (16 atoms, 108 k-points, bands at 4 k-points): 30 s on 4 vCPUs (Intel Xeon).", "Our DFT code, r²SCAN DFPT Γ-point phonons, permittivity and Born charges with their ground state (16 atoms, 96 k-points, 800-point k-mesh for the field's response in a reduced basis): 14 min on 16 vCPUs (AMD EPYC).", "pydefect, finite-size charge corrections, 27 runs: 2 to 3 s each on 4 vCPUs, summing to 57 s.", "Its runs, timed or not, include those on the perfect crystal, and the semilocal search for the defect's structures."]}}